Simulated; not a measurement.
{"film": "amorphous In–Ga–Zn oxide (In:Ga:Zn = 1:3:2)", "defect": "one added H", "method": "Plane-wave PAW DFT in VASP 6.6.1, with the potentials In_d, Ga_d_GW, Zn, O and H, at 450 eV, in a periodic amorphous cell of about 72 metal atoms, made self-consistent at the one k-point (¼, ¼, ¼). Each run begins with a rough one in PBEsol, which in a charged cell gives a BRMIX warning, as it starts from neutral atoms. Every run is a single point at a structure that r²SCAN relaxed in our DFT code, in a cell that a learned potential had quenched. A defect's structure is a minimum from a search about one site. It needn't be the lowest there, nor its charge the stable one. The cell has one defect for about 100 O, and a uniform background cancels any charge. Its O are matched to the perfect film's by the least movement, which also names any vacant site, and a distance from the defect is from the nearest of that site and its H. The O K edge is the absorption of X-rays by one O's 1s electron, in the dipole approximation, as the mean of three polarisations. The cell is made self-consistent, without spin, with a whole 1s electron or half of one taken from that O and from the cell, in the meta-GGA r²SCAN or LAK. With that density held, the empty levels are found at four special k-points. A line's energy is its level, plus the cost in total energy of the whole hole in the same functional, plus one constant for each method, which puts crystalline ZnO's highest peak at 537.6 eV, the median of seven published spectra, which span 1.1 eV. Lines are Gaussians, 1 eV wide at half height, and there are no vibrations or excitations of a second electron. Everything is for 528 to 548 eV. The edge is where the cross-section first reaches 0.25 Mb, the mean energy is weighted by it, and a peak is a maximum that stands out by 3% of the highest. An initial-state shift is the depth of r²SCAN's 1s level with no hole, less the mean in the perfect cell. For that, the levels of the half of the atoms that lie furthest from the defect are aligned with the perfect cell's. The O is the hydroxyl's, or at a vacancy the one within 4 Å whose level the vacancy changes most, up or down. It's compared with the O at the same site of the perfect film. A film's spectrum would be the mean over all its O. The initial-state shifts aren't corrected for the charged defect's periodic images or background. In, Ga and Zn count as bonded to O within 2.65, 2.35 and 2.5 Å, and to H within 2.45, 2.2 and 2.25, and H to O within 1.3.", "film's_making": "The film is modelled by 8 cubic, periodic and stoichiometric cells of 168 atoms, with no surface and no hydrogen of their own. A learned potential cooled each from a melt, at 10 K/ps from 1,900 to 700 K, at no pressure. r²SCAN relaxed the cells to zero pressure, though a cube keeps a shear stress of about 1 GPa, and aged them: it put a vacancy (neutral, and +2) or a proton at each O, or a hydride beside each metal atom, relaxed, undid that and relaxed again, and kept any form that was over 0.04 eV lower with no O–O or metal–metal bond. A wider search can still find lower ones. A sputtered or ALD film isn't made so, and its structure may differ.", "known_errors": "At three sites in r²SCAN with a whole hole, a 3×3×3 mesh in place of the four k-points changed the cross-section by 1% on average, and moved the edge and peaks by at most 0.1 eV, though a faint peak can come or go. No larger cell was tried, and no second code has repeated a spectrum.", "lab_check": "Six measured peaks of crystalline β-Ga₂O₃, In₂O₃ and Mg(OH)₂ were compared with our nearest ones. On the scale that we had fixed beforehand, from the highest peaks of ZnO and MgO, r²SCAN's with a whole hole were 1.0 eV off on average, or 30% of the peaks' spacing, which misses our bar of 15%. That matched different peaks of MgO, so after seeing the spectra we set the scale here on ZnO alone. On it the miss is 0.5 eV (15%) with a whole hole in either functional, which is no fresh test. Half a hole does as well on the oxides, but gives no separate first peak in the hydroxide. The heights weren't checked, and we found no measured spectrum of a film like these or of a defect.", "series": "O K edges: added H atoms in amorphous In–Ga–Zn oxide (In:Ga:Zn = 1:3:2)", "cell": {"name": "cell 4, site 145", "atoms_with_no_defect": "In12 Ga36 Zn24 O96", "side_Å": 12.92, "film's_density_g/cm³": 5.48}, "charge": "+1", "hydrogen_is": "a hydroxyl", "atoms_within_4_Å_of_the_defect_or_described_below,_by_their_numbers_in_this_cell,_xyz_in_Å": "H 168: 0.00 0.00 0.00; O 113: -0.23 -0.92 0.31; O 125: 0.17 1.51 -0.68; Ga 24: 0.41 -2.11 -1.03; Ga 16: 0.63 2.19 1.01; Ga 35: -1.93 -0.96 1.26; O 128: -0.01 1.18 2.38; Ga 20: -1.47 1.74 -1.51; O 145: 2.74 0.07 -0.43; O 86: -2.38 0.15 -1.78; O 106: -2.69 0.72 1.19; O 123: 1.63 -1.59 -2.29; In 1: 2.25 1.79 -1.50; O 122: 2.44 2.26 0.86; Ga 37: 0.23 -0.28 3.44; O 117: -0.95 -2.64 -2.04; Zn 65: 0.49 -3.01 1.74; O 77: 1.19 -3.36 0.05; O 98: 1.29 -1.67 2.89; O 150: -1.44 -1.03 3.13; O 89: -2.25 -2.71 0.77; O 144: -0.56 3.55 1.29; In 11: -1.94 2.19 2.58", "O": "atom 113", "is": "a hydroxyl's O", "neighbours_(and_how_many_O_each_metal_has)": "Ga at 1.91 Å (4 O), Ga at 1.95 Å (4 O); H at 0.993 Å", "from_the_defect_Å": 0.99, "in_the_perfect_film": "Ga at 1.85 Å (4 O), Ga at 1.85 Å (4 O), Zn at 2.06 Å (4 O)", "moved_from_there_Å": 0.37, "initial-state_shift_in_r²SCAN_eV": 0.86, "of_which_the_change_from_the_perfect_film_eV": 1.42, "absorption_in_the_perfect_film": {"cross-section_in_Mb_at_every_0.5_eV_from_528_eV": {"r²SCAN, whole hole": "0.00 0.00 0.00 0.00 0.00 0.01 0.03 0.09 0.20 0.34 0.53 0.78 1.05 1.08 0.88 0.83 0.78 0.80 1.01 0.99 0.74 0.63 0.63 0.62 0.62 0.62 0.53 0.44 0.39 0.35 0.34 0.35 0.39 0.37 0.35 0.35 0.32 0.34 0.36 0.36 0.40", "r²SCAN, half a hole": "0.00 0.00 0.00 0.00 0.01 0.02 0.06 0.11 0.19 0.27 0.37 0.59 0.92 0.98 0.88 0.92 0.91 0.98 1.15 1.12 0.95 0.91 0.85 0.78 0.80 0.78 0.70 0.62 0.53 0.44 0.42 0.46 0.48 0.46 0.45 0.40 0.38 0.39 0.39 0.41 0.45", "LAK, whole hole": "0.00 0.00 0.00 0.00 0.00 0.01 0.04 0.10 0.21 0.36 0.56 0.77 0.99 0.98 0.85 0.85 0.76 0.82 1.01 0.91 0.69 0.60 0.60 0.60 0.61 0.60 0.51 0.43 0.38 0.35 0.33 0.34 0.37 0.36 0.35 0.34 0.32 0.33 0.35 0.36 0.39"}, "peaks_in_eV_(and_Mb)": {"r²SCAN, whole hole": "534.3 (1.12), 537.2 (1.05), 544.1 (0.39)", "r²SCAN, half a hole": "534.3 (1.00), 537.2 (1.17), 543.8 (0.48)", "LAK, whole hole": "534.2 (1.02), 537.1 (1.02), 544.1 (0.37)"}, "edge_eV": {"r²SCAN, whole hole": 532.21, "r²SCAN, half a hole": 532.39, "LAK, whole hole": 532.16}, "mean_energy_eV": {"r²SCAN, whole hole": 538.63, "r²SCAN, half a hole": 539.02, "LAK, whole hole": 538.6}}, "absorption_with_the_defect": {"cross-section_in_Mb_at_every_0.5_eV_from_528_eV": {"r²SCAN, whole hole": "0.00 0.00 0.00 0.00 0.00 0.00 0.00 0.00 0.00 0.01 0.03 0.09 0.21 0.38 0.60 0.80 0.94 0.89 0.74 0.81 1.15 1.52 1.72 1.65 1.31 1.00 0.80 0.64 0.56 0.51 0.41 0.32 0.28 0.26 0.25 0.25 0.25 0.26 0.30 0.33 0.33", "r²SCAN, half a hole": "0.00 0.00 0.00 0.00 0.00 0.00 0.00 0.00 0.00 0.02 0.05 0.11 0.18 0.27 0.38 0.55 0.76 0.80 0.70 0.65 0.78 1.12 1.37 1.31 1.20 1.34 1.54 1.55 1.32 1.01 0.71 0.51 0.42 0.36 0.34 0.33 0.32 0.34 0.37 0.37 0.39", "LAK, whole hole": "0.00 0.00 0.00 0.00 0.00 0.00 0.00 0.00 0.00 0.00 0.02 0.08 0.19 0.36 0.56 0.74 0.90 0.91 0.77 0.83 1.15 1.51 1.71 1.62 1.27 0.97 0.78 0.61 0.54 0.51 0.42 0.32 0.27 0.26 0.25 0.24 0.24 0.26 0.28 0.31 0.32"}, "peaks_in_eV_(and_Mb)": {"r²SCAN, whole hole": "536.1 (0.95), 539.1 (1.73)", "r²SCAN, half a hole": "536.3 (0.81), 539.1 (1.38), 541.2 (1.58)", "LAK, whole hole": "536.2 (0.94), 539.1 (1.72)"}, "edge_eV": {"r²SCAN, whole hole": 534.13, "r²SCAN, half a hole": 534.4, "LAK, whole hole": 534.19}, "mean_energy_eV": {"r²SCAN, whole hole": 539.59, "r²SCAN, half a hole": 540.4, "LAK, whole hole": 539.6}}, "change_from_the_perfect_film_eV": {"edge": {"r²SCAN, whole hole": 1.92, "r²SCAN, half a hole": 2.0, "LAK, whole hole": 2.04}, "mean energy": {"r²SCAN, whole hole": 0.96, "r²SCAN, half a hole": 1.38, "LAK, whole hole": 1.0}}, "run_times": ["r²SCAN ground state, with core levels and field gradients, in VASP, 2 runs (168 to 169 atoms): 518 to 820 s each on 16 vCPUs (Intel Xeon).", "r²SCAN single point with a core hole, and its absorption at that density, in VASP, 2 runs (168 to 169 atoms): 2,010 to 2,319 s each on 16 vCPUs (AMD EPYC, Intel Xeon).", "r²SCAN single point with half a core hole, and its absorption at that density, in VASP, 2 runs (168 to 169 atoms): 2,043 to 2,296 s each on 16 vCPUs (AMD EPYC).", "LAK single point with a core hole, and its absorption at that density, in VASP, 2 runs (168 to 169 atoms): 2,594 to 3,193 s each on 16 vCPUs (AMD EPYC).", "LAK ground state, with core levels and field gradients, in VASP, 2 runs (168 to 169 atoms): 602 to 1,030 s each on 16 vCPUs (AMD EPYC, Intel Xeon)."]}